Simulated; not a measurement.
{"formula": "PrCrGe3", "space_group": "P6_3/mmc", "property": "plasma frequency and Fermi velocity", "method": {"name": "r²SCAN", "program": "Our DFT code and BoltzTraP2 26.3.1", "known_error": "In our tests on 28 metals, its plasma frequencies missed the measured ones by 13% in the median and were mostly too high, most of all in the magnets Fe and FeSn, at 1.7 and 2.6 times the measured."}, "notes": ["BoltzTraP2 interpolated the bands from 819 irreducible k-points. The sums over the Fermi surface are at 300 K, without spin–orbit coupling. The plasma frequency is Drude's, unscreened. All electrons are taken to have one mean free path λ, which isn't calculated. Correlations that make electrons heavier are left out.", "These are the figures of the magnetic order that is given, and can change much with that order.", "The remaining notes are on the crystal's structure and ground state.", "Pr is calculated as trivalent, with its 4f electrons held in the core, so their moment and levels are left out. Its PAW file is pslibrary's, regenerated with an added f projector that was set by agreement with VASP.", "r²SCAN puts the magnetic metals Cr, Fe and Co too low in energy beside many of their compounds, so one that has been made can seem unstable, most of all where that element is among its competing phases.", "r²SCAN can give a metal moments that are too large, or that the real one lacks, and can choose the wrong order."], "structure": {"cell": {"a": 6.173, "c": 5.908}, "sites": [["Pr", "2c", "1/3", "2/3", 0.25], ["Cr", "2a", 0, 0, 0], ["Ge", "6h", 0.8045, 0.609, 0.25]], "relaxed_in": "r²SCAN", "starting_structure": "a measured one from the Crystallography Open Database"}, "values": {"plasma_frequency_eV": 2.13, "rms_fermi_velocity_1e5_m_per_s": 3.79, "resistivity_times_mean_free_path_1e-16_ohm_m2": 44.7, "lowest_plasma_frequency_eV": 1.39, "highest_plasma_frequency_eV": 2.42, "resistivity_times_mean_free_path_along_best_axis_1e-16_ohm_m2": 34.8, "resistivity_times_mean_free_path_along_worst_axis_1e-16_ohm_m2": 104}, "ground_state": {"method": "r²SCAN", "program": "our DFT code", "energy_above_hull_meV_per_atom": 46, "magnetic_order_without_4f_moments": "antiferromagnetic"}, "notes_on_the_results": {"notes": ["The plasma frequency is 2.42 eV in the ab plane and 1.39 along c, with a root mean square of 2.13. On their own k-mesh, these sums have 0.24 states per eV and atom at the Fermi level.", "The resistivity times λ is 34.8 × 10⁻¹⁶ Ω m² in the ab plane and 104 along c, with a harmonic mean of 44.7."]}, "run_times": {"this_property": ["Our DFT code, r²SCAN single point with band energies, 10 runs (20 atoms, 320 k-points, spin-polarised): from 51 s (bands at 30 k-points) to 5.9 min (bands at 320 k-points) on 16 vCPUs (AMD EPYC), summing to 33 min.", "BoltzTraP2, band interpolation and Boltzmann transport, 5 runs (20 atoms): from 3 s (12 bands, 30 irreducible k-points) to 13 s (16 bands, 819 irreducible k-points) on 4 vCPUs (AMD EPYC), summing to 29 s.", "Together these used 8.8 vCPU-hours."]}}